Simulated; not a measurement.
{"property": "capture of carriers at a defect's level", "host": "silicon", "formula": "Si", "space_group": "Fd-3m", "defect": "Zn on a site of Si next to an interstitial C", "symbol": "Zn_Si–C_i", "level": "(-1/-2)", "method": "Every value is calculated by DFT, and not measured, in our plane-wave PAW DFT code. Each is under its method's name: the screened hybrid HSE06; DD-r²SCAN, which is r²SCAN with a share of 1/ε∞ = 0.089 of unscreened exact exchange; the middle-range hybrid HISS; or plain r²SCAN, whose gap is too narrow. The cell has 216 sites, on r²SCAN's lattice, with a shifted 2×2×2 k-mesh and smooth cutoffs centred on 390 eV (HSE06, DD-r²SCAN, HISS and r²SCAN). Each charge's start came from a search of many sites, shapes and spins in r²SCAN and HSE06, on an earlier build. HSE06 relaxed those starts. To find two states that a downhill path joins, one charge's structure is then given the other charge and relaxed. Each method relaxed both states at those spins, and followed each along the line through the minima, with closed shells kept unpolarised. Lower electronic states were searched for at both minima's structures, and not at the other points. The points take a looser SCF tolerance than the default, which moved a test's energy by under 0.2 meV. Where the carrier leaves its orbital on the defect, the difference of the two curves is extended as a straight line. Levels have Kumagai and Oba's correction (Phys. Rev. B 89, 195205), and count from that method's own band edges. Cross-sections follow Alkauskas, Yan and Van de Walle (Phys. Rev. B 90, 075202), on each method's anharmonic curves. All take HSE06's electron–phonon coupling with the bands within 26 meV of the edge, uncorrected for the cell's charge, and a point charge's Sommerfeld factor at HSE06's harmonic mean mass. That analysis is by our own code. There is no spin–orbit coupling, dispersion term, vibrational entropy or narrowing of the gap by vibrations.", "lab_check": {"result": "This kind missed most of the marks that were set before it was compared with measurements. Only its levels passed. The figures are HSE06's, mostly for Si, Ge and GaN, and no gate oxide or silicon nitride was checked.", "levels": "Passed in HSE06 and DD-r²SCAN, and missed in the other two. 55 of 57 were found, and missed by 0.13 eV on average (10% of the gap), and by up to 0.67. DD-r²SCAN's missed by 0.13, HISS's by 0.18 and r²SCAN's by 0.28. Differences within a host missed by 0.14 eV, which is 90% of their mean size, though those over 0.2 eV had the right sign in 93% of pairs. The only three in oxides (Ga₂O₃ and ZnO) were all about 0.4 eV too shallow (34 to 71% of their depth). HSE06's gaps of GaN and AlN are 8% too narrow, and the other hybrids' 5 to 16% too wide. Oxides' gaps may be further off.", "relaxation_energies": "Missed. 20 were too large by 0.17 eV on average (53% of the measured mean), as an offset and not a factor, and the other hybrids' were larger still. In GaN about 0.07 eV of that comes from how the measured ones are defined. Changes within a host were good to 28%, and those over 0.1 eV had the right sign in 96% of pairs. Ten phonon energies were 37% too low, largely as they leave out the ions beyond the cell.", "light": "Missed. All 16 energies were too low, by 0.45 eV on average (17%; DD-r²SCAN's missed by 12% and HISS's by 11%) and by up to 1.3 in ZnO, though changes over 0.2 eV within a host all had the right sign. Ten widths in GaN were within 11% on average, but their order was unreliable.", "cross_sections": "Missed badly. 30 of 44 got a value. The 16 that release under three times their relaxation energy were off by a median factor of 10, and by up to 10⁵. The other 14 were off by a median factor of about 6,000, and by up to 10¹⁰ or more, nearly all too low, as were all 7 at attractive centres.", "barriers": "Missed. The cross-sections' own had a value for only 11, which missed by 0.02 eV on average, or as much as their size. Of the 16 classical barriers on the curves, 8 were under 0.1 eV, and the rest were 0.12 to 2.3 eV. So a high barrier or a small cross-section here doesn't show that the real capture is slow."}, "known_error": "A random sample, of 69 levels of 25 defects, was repeated in HSE06 in a cell about twice as large, at one k-point. In gaps over 2 eV the levels moved by 0.3% of the gap on average, the relaxation energies by 1.5% of their mean and the barriers by 5% of theirs. In narrower gaps those were 1.3%, 7% and 27%, the last mostly in a few cases. Cross-sections typically moved under twofold, but at worst by over 10⁵ (in Ge). By the later, fuller set of those repeats, about one in nine distances between the minima, and one in seven Huang–Rhys factors, moved by 10% or more. Searching 26 crossings in all coordinates changed their barriers by about 20% of their mean, and lowered 5 by over 0.1 eV. In a small cell, VASP's HSE06 repeated 172 sums of the two relaxation energies to 0.3% of their mean in the wider gaps, and to 0.5% in the narrower. In one more it ended in another electronic state, and was 55% higher. A barrier that rests on an extended curve is rough. Searching 61 defects again, with three times the random moves, found a lower state at 7 of their 183 stable charges (4%).", "definitions": "Q is the mass-weighted distance along the straight line from the higher charge's minimum (x = 0) to the lower's (x = 1). A charge's relaxation energy is its energy at the other's structure above its own minimum. Its phonon energy is from the cell's curvature along Q about that minimum, and its Huang–Rhys factor counts the phonons in its relaxation. A barrier on the curves is the least classical energy at which the two states meet, with the carrier at its band's edge. Tunnelling or a crossing off the line can make a real activation energy far lower, and a repulsive centre's field adds to it. Marcus's is (released − λ)²/4λ, for the mean relaxation energy λ, where the two are within twofold. A capture is inverted if it releases more than the final charge's relaxation energy. Light's energies are vertical ones, between the level and that band's edge. They're given where they lie in the gap and both charges keep the carrier on the defect, and don't show that it glows. A width is at half height, for a Gaussian. It takes one vibration along the line for all those in the cell, and so is narrower than they would give wherever soft and stiff ones both take part. A cross-section is for direct capture by many phonons alone, into one final structure, and is the coefficient over √(3kT/m), with the density-of-states mass. It leaves out capture through excited or hydrogen-like states, other vibrations, Auger capture and light, so a real one can be far larger. The carrier is taken to be in its band, though many oxides trap holes by themselves. A host's atom between the sites, with an empty site beside it, has sometimes just swung aside by about 1 Å, with its bonds whole. A small v is a vacancy.", "notes_with_values_in_HSE06_unless_they_name_another_method": ["Some of these results are doubtful; see the notes after them."], "band_gap_eV": {"HSE06": 1.14, "DD-r²SCAN": 1.15, "HISS": 1.42, "r²SCAN": 0.77}, "level_above_valence_band_eV": {"HSE06": 1.0, "DD-r²SCAN": 1.0, "HISS": 1.25, "r²SCAN": 0.77}, "distance_between_the_minima_u½Å": {"HSE06": 0.93, "DD-r²SCAN": 0.91, "HISS": 0.97, "r²SCAN": 0.86}, "longest_move_of_an_atom_Å": {"HSE06": 0.1, "DD-r²SCAN": 0.1, "HISS": 0.1, "r²SCAN": 0.1}, "states": [{"charge": -1, "net_spin_μB": 1, "structure_in_HSE06": "One C lies between the sites, with 3 Si at 1.80 to 1.85 Å. One Zn lies 0.40 Å from a 4-fold site of Si, with 5 Si at 2.38 to 2.85 Å. Those two atoms are 3.81 Å apart. Of the host's other atoms, these have drawn apart: Si–Si from 2.36 to 3.31 Å.", "relaxation_energy_eV": {"HSE06": 0.1, "DD-r²SCAN": 0.1, "HISS": 0.13, "r²SCAN": 0.08}, "phonon_energy_meV": {"HSE06": 31, "DD-r²SCAN": 31, "HISS": 33, "r²SCAN": 30}, "Huang_Rhys_factor": {"HSE06": 3.2, "DD-r²SCAN": 3.1, "HISS": 3.8, "r²SCAN": 2.6}}, {"charge": -2, "net_spin_μB": 0, "structure_in_HSE06": "One C lies between the sites, with 3 Si at 1.77 to 1.80 Å. One Zn lies 0.43 Å from a 4-fold site of Si, with 5 Si at 2.38 to 2.91 Å. Those two atoms are 3.80 Å apart. Of the host's other atoms, these have drawn apart: Si–Si from 2.36 to 3.21 Å.", "relaxation_energy_eV": {"HSE06": 0.1, "DD-r²SCAN": 0.1, "HISS": 0.13, "r²SCAN": 0.08}, "phonon_energy_meV": {"HSE06": 31, "DD-r²SCAN": 32, "HISS": 34, "r²SCAN": 30}, "Huang_Rhys_factor": {"HSE06": 3.2, "DD-r²SCAN": 3.1, "HISS": 3.7, "r²SCAN": 2.6}}], "electron_capture": {"reaction": "Zn_Si–C_i(-1) + e⁻ → Zn_Si–C_i(-2)", "centre": "repulsive", "energy_released_eV": {"HSE06": 0.14, "DD-r²SCAN": 0.15, "HISS": 0.17, "r²SCAN": 0.0}, "barrier_on_the_curves_eV": {"HSE06": 0.0, "DD-r²SCAN": 0.01, "HISS": 0.0, "r²SCAN": 0.02}, "Marcus's_barrier_eV": {"HSE06": 0.0, "DD-r²SCAN": 0.01, "HISS": 0.0, "r²SCAN": 0.02}, "absorbed_light_that_frees_the_carrier_eV": {"HSE06": 0.24, "DD-r²SCAN": 0.24, "HISS": 0.3, "r²SCAN": 0.08}, "direct_multiphonon_cross_section_at_300_K_cm²": {"HSE06": 1.7e-16, "DD-r²SCAN": 1.6e-16, "HISS": 1.6e-16, "r²SCAN": 2.2e-17}, "its_range_among_the_hybrids_in_decades": 0.0, "in_HSE06": {"coupling_eV_per_u½Å": 0.021, "coupling_taken_at": "Zn_Si–C_i(-2)", "Sommerfeld_factor_at_300_K": 0.034, "coefficient_at_300_K_cm³_per_s": 3.4e-09, "cross_section_cm²": {"150 K": 7e-17, "450 K": 2.2e-16}, "its_activation_energy_near_300_K_eV": 0.02}}, "hole_capture": {"reaction": "Zn_Si–C_i(-2) + h⁺ → Zn_Si–C_i(-1)", "centre": "attractive", "energy_released_eV": {"HSE06": 1.0, "DD-r²SCAN": 1.0, "HISS": 1.25, "r²SCAN": 0.77}, "barrier_rests_on_an_extended_curve_in": "HSE06, DD-r²SCAN and HISS", "barrier_on_the_curves_eV": {"HSE06": "over 2.5", "DD-r²SCAN": "over 2.5", "HISS": "over 2.5", "r²SCAN": "not found, as too few points count"}, "Marcus's_barrier_eV": {"HSE06": 2.03, "DD-r²SCAN": 2.12, "HISS": 2.49, "r²SCAN": 1.51}, "emitted_light_eV": {"HSE06": 0.9, "DD-r²SCAN": 0.91, "HISS": 1.12, "r²SCAN": 0.69}, "its_width_at_0_K_eV": {"HSE06": 0.13, "DD-r²SCAN": 0.13, "HISS": 0.15, "r²SCAN": 0.11}, "absorbed_light_that_frees_the_carrier_eV": {"HSE06": 1.1, "DD-r²SCAN": 1.1, "HISS": 1.38}, "doubts_on_the_cross_section": "In HSE06 the capture releases over three times its relaxation energy, where one vibration gives far too little, and other routes usually take over. An attractive centre often captures much faster through its hydrogen-like states.", "direct_multiphonon_cross_section_at_300_K_cm²": {"HSE06": "under 1e-24", "DD-r²SCAN": "under 1e-24", "HISS": "under 1e-24"}, "in_HSE06": {"coupling_eV_per_u½Å": 0.02, "coupling_taken_at": "Zn_Si–C_i(-1)", "Sommerfeld_factor_at_300_K": 14.0}}, "agreement_between_methods": {"the_level_lies": {"in the gap's upper half": "HSE06, DD-r²SCAN, HISS and r²SCAN"}, "the_lower_barrier_on_the_curves_is": {"the electron's": "HSE06, DD-r²SCAN and HISS"}, "the_electron's_capture_is": {"inverted": "HSE06, DD-r²SCAN and HISS", "not inverted": "r²SCAN"}, "the_hole's_capture_is": {"inverted": "HSE06, DD-r²SCAN, HISS and r²SCAN"}, "range_of_λ_among_the_hybrids_as_percent_of_its_mean": 28}, "atoms_in_HSE06": {"orbital_that_takes_the_carrier": "By Löwdin's projections at x = 0.5 and one k-point, which can make like atoms differ, it has 48% on C1 (mostly p), 5% on Si9 (mostly p) and 5% on Si10 (mostly p), and 6% on the half of the atoms that is furthest from the defect.", "bonds_and_near_distances_that_change_most_Å_from_-1_to_-2": ["Si3–C1 1.846 → 1.797", "Si1–C1 1.802 → 1.765", "Si2–C1 1.805 → 1.771", "Si1–Si3 2.406 → 2.384", "Si7–Si2 2.334 → 2.319", "Si8–Si2 2.334 → 2.319"], "columns": "atom | place at x = 0, in Å from the defect's middle | move to x = 1, in Å | moments at x = 0 and 1, in μB", "nearest_atoms": ["Zn1 | 1.28 -1.28 0.57 | -0.02 0.02 -0.01 | 0.00 0.00", "C1 | -1.28 1.28 -0.57 | -0.01 0.01 -0.03 | 0.44 0.00", "Si1 | -0.71 0.71 1.03 | -0.07 0.07 -0.03 | 0.05 0.00", "Si2 | -2.51 2.51 -1.08 | 0.01 -0.01 -0.01 | 0.05 0.00", "Si3 | -0.06 0.06 -1.19 | -0.03 0.03 0.01 | 0.05 0.00", "Si4 | 2.91 -0.17 1.90 | -0.01 0.00 0.00 | 0.00 0.00", "Si5 | 0.17 -2.91 1.90 | 0.00 0.01 0.00 | 0.00 0.00", "Si6 | 2.75 -2.75 -0.80 | -0.01 0.01 0.00 | 0.00 0.00", "Si7 | -3.95 1.15 -2.31 | -0.01 0.03 0.00 | 0.03 0.00", "Si8 | -1.15 3.95 -2.31 | -0.02 0.01 0.00 | 0.03 0.00", "Si9 | 0.37 2.50 2.05 | -0.01 -0.01 0.02 | 0.04 0.00", "Si10 | -2.51 -0.37 2.05 | 0.01 0.01 0.02 | 0.04 0.00"]}, "curves_in_HSE06": {"columns": "x | Q in u½Å | the cell's energy in eV above its own minimum, of Zn_Si–C_i(-1) | of Zn_Si–C_i(-2). Brackets mark a point that the curve leaves out, as one charge's electrons are changing their state there or before it, and a dash one that wasn't obtained.", "points": ["-5.47 | -5.10 | 2.573 | (3.411)", "-3.92 | -3.66 | 1.383 | 2.111", "-2.52 | -2.35 | 0.589 | 1.137", "-1.19 | -1.11 | 0.136 | 0.464", "0.00 | 0.00 | 0.000 | 0.100", "0.25 | 0.23 | 0.006 | 0.057", "0.50 | 0.47 | 0.025 | 0.025", "0.75 | 0.70 | 0.056 | 0.006", "1.00 | 0.93 | 0.099 | 0.000", "2.17 | 2.03 | 0.472 | 0.146", "3.36 | 3.14 | (1.104) | 0.611", "4.54 | 4.24 | – | 1.410", "5.76 | 5.37 | – | 2.610"]}, "host_crystal": {"primitive_cell_Å": ["0.0000 2.7221 -2.7221", "-2.7221 -2.7221 0.0000", "0.0000 2.7221 2.7221"], "supercell_matrix": [[-3, -6, -3], [-3, 0, 3], [-3, 0, -3]], "nearest_image_Å": 16.3, "means_over_directions_in_HSE06": {"optical_permittivity": 11.22, "static_permittivity": 11.2}, "masses_of_one_band_and_valley_in_HSE06": {"electron": {"density_of_states": 0.32, "harmonic_mean": 0.26}, "hole": {"density_of_states": 0.57, "harmonic_mean": 0.22}}}, "notes_on_the_results": {"notes_with_values_in_HSE06_unless_they_name_another_method": ["This Zn_Si–C_i(-1) lies 0.11 eV above the lowest that was found at that charge, and so is metastable. The level between the two charges' lowest states is at 1.11 eV from the valence band's edge.", "The search for starts, in HSE06 or r²SCAN, met a state well under its own lowest Zn_Si–C_i(-1), at this charge or another, in which the host had rearranged further or another defect had formed. That state wasn't taken as a start.", "The search for starts, in HSE06 or r²SCAN, met a state well under its own lowest Zn_Si–C_i(-2), at this charge or another, in which the host had rearranged further or another defect had formed. That state wasn't taken as a start."]}, "run_times": ["HSE06 relaxation and search for lower electronic states in our DFT code, 4 runs (217 atoms): 37 to 50 s each on one H100.", "HSE06 in our DFT code: both charges' relaxations, the points of both curves, and the searches for lower electronic states (217 atoms): 362 s on one H100.", "HSE06 relaxation of the perfect supercell, and band edges in the primitive cell, in our DFT code (216 atoms): 16 s on one H200.", "HSE06 electron–phonon couplings with the band edges in our DFT code (217 atoms): 332 s on one H100.", "DD-r²SCAN in our DFT code: both charges' relaxations, the points of both curves, and the searches for lower electronic states (217 atoms): 567 s on one H100.", "DD-r²SCAN relaxation of the perfect supercell, and band edges in the primitive cell, in our DFT code (216 atoms): 20 s on one H200.", "HISS in our DFT code: both charges' relaxations, the points of both curves, and the searches for lower electronic states (217 atoms): 583 s on one H100.", "HISS relaxation of the perfect supercell, and band edges in the primitive cell, in our DFT code (216 atoms): 29 s on one H200.", "r²SCAN in our DFT code: both charges' relaxations, the points of both curves, and the searches for lower electronic states (217 atoms): 2,983 s on 32 vCPUs (Intel Xeon 6975P-C).", "r²SCAN relaxation of the perfect supercell, and band edges in the primitive cell, in our DFT code (216 atoms): 44 s on 32 vCPUs (AMD EPYC)."]}